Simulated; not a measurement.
{"formula": "NiFeCl5", "space_group": "C2/c", "property": "orbital make-up of the electronic states", "method": {"name": "r²SCAN+U+rVV10 (U = 2.4 eV on Ni and 2.5 eV on Fe), with Löwdin's projections of the states", "program": "our DFT code", "known_error": "In our tests on eleven compounds of Cr to Ni, VASP's U, which acts on other orbitals than our DFT code's, gave the d states 1 to 9 points more of the valence edge, in one made the lowest empty state another band's, and moved the d states' centre up by up to 0.4 eV and the anion's p down by up to 0.6 in the five where those were compared, while another choice of orbitals often changes a share by 10 to 60% of itself."}, "notes": ["Our DFT code projects the states on free atoms' orbitals, made orthogonal by Löwdin's method, and our own script averages over energy, so counts and shares are approximate.", "A shell's centre is the mean energy of the middle 80% of its filled states, over all its element's atoms, and its marks are the means around their 10% and 90% points. Its count includes its share of the bonds, so a formally empty shell has one too.", "Energies are from the valence-band top, and states are counted down to −12 eV, or −17 for Cl 3p. A shell may have gaps between its marks, so its centre is a mean and needn't be a level. Weight in a distant band can pull a mark far out, and the centre too.", "The U lowers the filled states of the shell that it acts on and raises the empty ones, so these figures depend on its size.", "The shares of the highest filled and the lowest empty state are means over any states that are degenerate with them. Those within 0.3 eV can differ, since a flatter band nearby can outweigh that state.", "The rest of the states lies in shells that aren't named, such as most elements' outer s, or in no orbital, as between the atoms. Most metals' empty p shells aren't projected on, so their neighbours' counts and shares take in part of that weight.", "The remaining notes are on the crystal's structure and ground state.", "In our tests on five chlorides and bromides, the gap in r²SCAN with a U was up to 1.5 eV too narrow.", "r²SCAN+U+rVV10 can choose the wrong magnetic order, or give one to a crystal that really has none."], "structure": {"cell": {"a": 7.41, "b": 11.166, "c": 8.621, "beta": 111.45}, "sites": [["Ni", "4a", 0, 0, 0], ["Fe", "4e", 0, 0.2941, 0.25], ["Cl", "4e", 0, 0.9163, 0.25], ["Cl", "8f", 0.1658, 0.1804, 0.1391], ["Cl", "8f", 0.1799, 0.4139, 0.4538]], "relaxed_in": "r²SCAN+U+rVV10 (U = 2.4 eV on Ni and 2.5 eV on Fe)", "starting_structure": "a calculated one from the Alexandria database"}, "values": {"filled_shells": {"Ni 3d": {"electrons_per_atom": 8.3, "centre_eV": -3.34, "lower_mark_eV": -5.3, "upper_mark_eV": -1.5}, "Fe 3d": {"electrons_per_atom": 5.8, "centre_eV": -5.95, "lower_mark_eV": -6.8, "upper_mark_eV": -2.0}, "Cl 3p": {"electrons_per_atom": 5.5, "centre_eV": -2.19, "lower_mark_eV": -4.4, "upper_mark_eV": -0.6}}, "shares_within_0.3_eV_of_the_valence_band_top_percent": {"Cl 3p": 85, "Ni 3d": 11, "Fe 3d": 2, "the rest": 1}, "shares_within_0.3_eV_of_the_conduction_band_bottom_percent": {"Fe 3d": 83, "Cl 3p": 14, "the rest": 3}, "shares_of_the_highest_filled_state_percent": {"Cl 3p": 82, "Ni 3d": 13, "Fe 3d": 3, "the rest": 2}, "shares_of_the_lowest_empty_state_percent": {"Fe 3d": 87, "Cl 3p": 6, "the rest": 7}, "other_spins_edge_below_the_valence_band_top_eV": 0.22, "other_spins_edge_above_the_conduction_band_bottom_eV": 1.07, "top_and_bottom_have_opposite_spins": false}, "ground_state": {"method": "r²SCAN+U+rVV10", "program": "our DFT code", "energy_above_hull_meV_per_atom": 92, "magnetic_order": "ferrimagnetic"}, "run_times": {"this_property": ["Our DFT code, r²SCAN+U+rVV10 single point with density of states (14 atoms, 75 k-points, 700-point k-mesh for the density of states, spin-polarised): 93 s on 16 vCPUs (Intel Xeon)."]}}